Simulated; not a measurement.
{"formula": "Ni(AsF6)2", "space_group": "P-1", "property": "orbital make-up of the electronic states", "method": {"name": "r²SCAN+U+rVV10 (U = 2.4 eV on Ni), with Löwdin's projections of the states", "program": "our DFT code", "known_error": "In our tests on eleven compounds of Cr to Ni, VASP's U, which acts on other orbitals than our DFT code's, gave the d states 1 to 9 points more of the valence edge, in one made the lowest empty state another band's, and moved the d states' centre up by up to 0.4 eV and the anion's p down by up to 0.6 in the five where those were compared, while another choice of orbitals often changes a share by 10 to 60% of itself."}, "notes": ["Our DFT code projects the states on free atoms' orbitals, made orthogonal by Löwdin's method, and our own script averages over energy, so counts and shares are approximate.", "A shell's centre is the mean energy of the middle 80% of its filled states, over all its element's atoms, and its marks are the means around their 10% and 90% points. Its count includes its share of the bonds, so a formally empty shell has one too.", "What a shell has below the lowest energy that is counted, as in the 2s bands of N, O and F, is left out, so its count can be short.", "Energies are from the valence-band top, and states are counted down to −12 eV, or −17 for As 4s. A shell may have gaps between its marks, so its centre is a mean and needn't be a level. Weight in a distant band can pull a mark far out, and the centre too.", "The U lowers the filled states of the shell that it acts on and raises the empty ones, so these figures depend on its size.", "The shares of the highest filled and the lowest empty state are means over any states that are degenerate with them. Those within 0.3 eV can differ, since a flatter band nearby can outweigh that state.", "The rest of the states lies in shells that aren't named, such as most elements' outer s, or in no orbital, as between the atoms. Most metals' empty p shells aren't projected on, so their neighbours' counts and shares take in part of that weight.", "The remaining notes are on the crystal's structure and ground state.", "In our tests on five chlorides and bromides, the gap in r²SCAN with a U was up to 1.5 eV too narrow. We have tested no fluoride, whose gap may be several eV too narrow.", "r²SCAN+U+rVV10 can choose the wrong magnetic order, or give one to a crystal that really has none."], "structure": {"cell": {"a": 4.777, "b": 5.158, "c": 8.312, "alpha": 74.61, "beta": 89.84, "gamma": 62.49}, "sites": [["Ni", "1a", 0, 0, 0], ["As", "2i", 0.2601, 0.5067, 0.74], ["F", "2i", 0.0217, 0.2721, 0.4294], ["F", "2i", 0.0029, 0.7228, 0.8686], ["F", "2i", 0.0742, 0.2683, 0.7992], ["F", "2i", 0.4378, 0.7307, 0.7144], ["F", "2i", 0.4745, 0.7354, 0.0632], ["F", "2i", 0.4832, 0.7376, 0.3578]], "relaxed_in": "r²SCAN+U+rVV10 (U = 2.4 eV on Ni)", "starting_structure": "a guess, made by putting other elements into another crystal's structure, and relaxing or resizing it with learned potentials"}, "values": {"filled_shells": {"Ni 3d": {"electrons_per_atom": 8.1, "centre_eV": -1.44, "lower_mark_eV": -4.3, "upper_mark_eV": -0.1}, "As 4s": {"electrons_per_atom": 0.6, "centre_eV": -9.02, "lower_mark_eV": -9.2, "upper_mark_eV": -8.0}, "As 4p": {"electrons_per_atom": 0.9, "centre_eV": -5.12, "lower_mark_eV": -5.8, "upper_mark_eV": -2.9}, "F 2p": {"electrons_per_atom": 5.5, "centre_eV": -2.32, "lower_mark_eV": -5.5, "upper_mark_eV": -0.6}}, "shares_within_0.3_eV_of_the_valence_band_top_percent": {"Ni 3d": 60, "F 2p": 40}, "shares_within_0.3_eV_of_the_conduction_band_bottom_percent": {"Ni 3d": 80, "F 2p": 10, "As 4s": 6, "As 4p": 1, "the rest": 3}, "shares_of_the_highest_filled_state_percent": {"Ni 3d": 57, "F 2p": 42}, "shares_of_the_lowest_empty_state_percent": {"Ni 3d": 77, "F 2p": 11, "As 4s": 8, "As 4p": 1, "the rest": 3}}, "ground_state": {"method": "r²SCAN+U+rVV10", "program": "our DFT code", "energy_above_hull_meV_per_atom": 0, "magnetic_order": "antiferromagnetic"}, "run_times": {"this_property": ["Our DFT code, r²SCAN+U+rVV10 single point with density of states (30 atoms, 72 k-points, 588-point k-mesh for the density of states, spin-polarised): 3.7 min on 16 vCPUs (AMD EPYC)."]}}